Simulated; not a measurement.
{"formula": "K2U2ZrSe6", "space_group": "C2/m", "property": "orbital make-up of the electronic states", "method": {"name": "r²SCAN+rVV10, with Löwdin's projections of the states", "program": "our DFT code", "known_error": "In our tests on 61 crystals, our DFT code and VASP agreed within 0.05 eV on a centre and 1 point on a share nine times in ten, but another choice of orbitals often changes a share by 10 to 60% of itself, and typically moves a centre by 0.1 eV, or by 0.3 for an early metal's d and 0.7 for a metal's p."}, "notes": ["Our DFT code projects the states on free atoms' orbitals, made orthogonal by Löwdin's method, and our own script averages over energy, so counts and shares are approximate.", "A shell's centre is the mean energy of the middle 80% of its filled states, over all its element's atoms, and its marks are the means around their 10% and 90% points. Its count includes its share of the bonds, so a formally empty shell has one too.", "Energies are from the Fermi level, and states are counted down to −12 eV, or −17 for K 3p, U 6d, Zr 4d and Se 4p. A shell may have gaps between its marks, so its centre is a mean and needn't be a level. Weight in a distant band can pull a mark far out, and the centre too.", "In reality the 5f states of U are much changed by spin–orbit coupling and by correlation, which are left out, so their figures are only a rough guide.", "Densities of states are of both spins, and are converged to about 5%, except beside narrow peaks and in dips. Those at the Fermi level are averaged over about 0.1 eV, so beside a steep edge they take in its tail.", "The empty d shell of K isn't projected on, though those of Ca, Sr and Ba are. So the other atoms' figures take in part of that weight, and can read up to about a fifth higher than they would beside one of those three.", "The rest of the states lies in shells that aren't named, such as most elements' outer s, or in no orbital, as between the atoms. Most metals' empty p shells aren't projected on, so their neighbours' counts and shares take in part of that weight.", "The d shell of U is wide enough to take in part of the neighbours' states, so its weight in the filled states and at the Fermi level can be too high.", "These states are calculated without spin–orbit coupling, which would split Se 4p.", "The remaining notes are on the crystal's structure and ground state.", "A partly filled 5f shell has several states in r²SCAN, and a calculation can end in one that is up to 0.1 eV per atom above the lowest, with another gap and another ranking of the magnetic orders.", "The ground state's moments on uranium are the spins alone, without the orbital moments that spin–orbit coupling brings. The real moments on uranium, and their order, may be quite different, or they may vanish.", "r²SCAN puts the filled 5f levels of uranium too high and the empty ones too low, which can close a gap, and then makes its magnetic order unreliable.", "r²SCAN+rVV10 can give a metal moments that are too large, or that the real one lacks, and can choose the wrong order."], "caution": "The crystal's structure or ground state is in some doubt; see the notes after the results.", "structure": {"cell": {"a": 7.144, "b": 12.231, "c": 8.086, "beta": 107.42}, "sites": [["K", "4g", 0, 0.1709, 0], ["U", "4h", 0, 0.3335, 0.5], ["Zr", "2c", 0, 0, 0.5], ["Se", "4i", 0.2434, 0, 0.2946], ["Se", "8j", 0.229, 0.1571, 0.7064]], "relaxed_in": "r²SCAN+rVV10", "starting_structure": "a calculated one from the Alexandria database"}, "values": {"filled_shells": {"K 3p": {"electrons_per_atom": 6.0, "centre_eV": -15.01, "lower_mark_eV": -15.1, "upper_mark_eV": -14.8}, "U 6d": {"electrons_per_atom": 2.1, "centre_eV": null, "lower_mark_eV": null, "upper_mark_eV": -2.3}, "U 5f": {"electrons_per_atom": 3.1, "centre_eV": -0.7, "lower_mark_eV": -2.8, "upper_mark_eV": -0.2}, "Zr 4d": {"electrons_per_atom": 2.7, "centre_eV": null, "lower_mark_eV": null, "upper_mark_eV": -0.9}, "Se 4p": {"electrons_per_atom": 4.6, "centre_eV": -3.47, "lower_mark_eV": -4.7, "upper_mark_eV": -2.4}}, "states_at_the_fermi_level_per_eV_per_atom": 0.1, "mean_states_per_eV_per_atom_in_ranges_from_the_fermi_level": {"−1.5 to 0 eV": 0.36, "−0.3 to 0 eV": 0.41, "0 to 0.3 eV": 0.16, "0 to 1.5 eV": 0.81}, "shares_at_the_fermi_level_percent": {"U 5f": 62, "Se 4p": 13, "U 6d": 11, "Zr 4d": 11, "the rest": 3}, "states_at_the_fermi_level_per_eV_per_atom_of_its_element": {"U 6d": 0.061, "U 5f": 0.35, "Zr 4d": 0.12, "Se 4p": 0.025}}, "ground_state": {"method": "r²SCAN+rVV10", "program": "our DFT code", "energy_above_hull_meV_per_atom": 18, "magnetic_order": "ferromagnetic", "kind_of_order_is_decided_in_this_method": false}, "notes_on_the_results": {"notes": ["Part of U 6d lies far down, among the s bands, which pull its lower mark down to −13.5 eV, and can pull its centre too, which comes out at −4.91 eV, so neither is given as a value.", "Part of Zr 4d lies far down, among the s bands, which pull its lower mark down to −8.7 eV, and can pull its centre too, which comes out at −3.74 eV, so neither is given as a value.", "Within 1.5 eV of the Fermi level the density of states, per eV and atom and averaged over about 0.1 eV, is highest (1.67) at +1.35 eV. Unaveraged, it is under 0.002, as in a gap or a very light band, from about −1.98 to −0.73 eV.", "The remaining notes are on the crystal's structure and ground state.", "The magnetic order is undecided, since an order that lay near or below parallel spins in rougher runs has no final run on this structure.", "The ground state's bands, in r²SCAN+rVV10, touch or overlap only slightly, and that functional can close a real gap.", "Spin–orbit coupling takes the ground state's density of states at the Fermi level from 0.10 to 0.13 per eV per atom."]}, "run_times": {"this_property": ["Our DFT code, r²SCAN+rVV10 single point with density of states, with its SCF unconverged (22 atoms, 75 k-points, 540-point k-mesh for the density of states, spin-polarised): 5.9 min on 16 vCPUs (AMD EPYC).", "Our DFT code, r²SCAN+rVV10 single point with density of states (22 atoms, 75 k-points, 540-point k-mesh for the density of states, spin-polarised): 43 min on 32 vCPUs (Intel Xeon).", "Together these used 25 vCPU-hours."]}}